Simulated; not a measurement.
{"series": "Ru(Cp)* → Ru(cyclo[CCHCHCHCH])* + H* (Cp is cyclopentadienyl, C5H5), on the clean faces of conductors", "what_changes": "the face", "about": "These values are gathered from the members' own records, and the series may have further members that aren't given here. A pair of members is compared in the methods that have both. The methods disagree on it if two put it in opposite orders, each by more than any stated margin, and it's otherwise too close to tell if one is within that margin. Signs are counted likewise. A percentage is null where the mean size is within the margin. Agreement between methods doesn't show that they're right.", "quantities": [{"quantity": "the reaction's energy, in eV", "methods_and_checks": ["Plane-wave PAW DFT. rev-vdW-DF2 made the structures and vibrations, from starts that learned potentials proposed, and r²SCAN+rVV10, optB88-vdW and RPBE are single points on those structures. optB88-vdW is close kin to rev-vdW-DF2, so their agreement shows little, and RPBE has no dispersion, so it binds large fragments too weakly. A star marks what is adsorbed. Each fragment is alone in its cell on a clean face, where a film that grows is crowded and rough. Energies are electronic, with no zero-point energy unless they say so. Against 9 binding energies of H, O and small molecules on Ru, Rh and Ir, derived from measurements, the mean absolute error was 0.33 eV (29% of the mean size) in rev-vdW-DF2, 0.49 (43%) in r²SCAN+rVV10, 0.33 (29%) in optB88-vdW and 0.29 (25%) in RPBE. In rev-vdW-DF2, all of them were too strong. RPBE's error is mostly that of NH₃ and two alkanes, which it binds too weakly or not at all. In rev-vdW-DF2, 7 differences between them of over 0.2 eV (0.61 on average) were 25% off, and 100% had the right sign. So rev-vdW-DF2 missed our pass mark (0.2 eV and 25%, with differences under 50% off and 85% right in sign). Trends between faces are barely tested. No measured case had a halogen, a precursor or a large ligand, or was on Mo or a compound. In all 26 whole reactions that were checked against tabulated enthalpies (of metal halides, carbonyls and RuO₄), all four methods put the way from the gaseous precursor to the film too far uphill, by a mean 1.6 to 1.9 eV a molecule (47% to 57% of the mean size). Their spread doesn't show this error, and how it's shared among the steps is unknown."], "members": [{"member": "CsCl-type RuSi(110)", "rev-vdW-DF2": 0.67, "r²SCAN+rVV10": 0.72, "optB88-vdW": 0.79, "RPBE": 0.98}, {"member": "Ru(0001)", "note": "Ru(cyclo[CCHCHCHCH])* has a ring that lies on the slab, and holds its Ru by only one carbon, so it's well on the way to splitting.", "rev-vdW-DF2": -0.18, "r²SCAN+rVV10": -0.27, "optB88-vdW": 0.02, "RPBE": 0.57}, {"member": "Ru(10-11)", "note": "Ru(cyclo[CCHCHCHCH])* has a ring that lies on the slab, and holds its Ru by only one carbon, so it's well on the way to splitting.", "rev-vdW-DF2": -0.16, "r²SCAN+rVV10": -0.26, "optB88-vdW": 0.01, "RPBE": 0.53}, {"member": "Ru(10-15)", "note": "Ru(Cp)* has a ring that lies on the slab, and holds its Ru by only one carbon, so it's well on the way to splitting. Ru(cyclo[CCHCHCHCH])* has a ring that lies on the slab, and holds its Ru by only one carbon, so it's well on the way to splitting.", "rev-vdW-DF2": 0.06, "r²SCAN+rVV10": 0.0, "optB88-vdW": 0.12, "RPBE": 0.25}, {"member": "RuAl(100)", "rev-vdW-DF2": 1.01, "r²SCAN+rVV10": 1.17, "optB88-vdW": 0.96, "RPBE": 1.12}, {"member": "RuAl(110)", "note": "Ru(cyclo[CCHCHCHCH])* has a ring that lies on the slab, and holds its Ru by only one carbon, so it's well on the way to splitting.", "rev-vdW-DF2": -0.08, "r²SCAN+rVV10": -0.17, "optB88-vdW": 0.07, "RPBE": 0.44}], "agreement": {"margin": 0.05, "all methods but RPBE": {"on_each_member's_sign": {"agree": 2, "disagree": 1, "too_close_to_tell": 3}, "on_each_pair's_order": {"agree": 12, "disagree": 0, "too_close_to_tell": 3}}, "all methods": {"on_each_member's_sign": {"agree": 2, "disagree": 3, "too_close_to_tell": 1}, "on_each_pair's_order": {"agree": 9, "disagree": 5, "too_close_to_tell": 1}}, "r²SCAN+rVV10 against rev-vdW-DF2": {"on_each_member's_sign": {"agree": 5, "disagree": 0, "too_close_to_tell": 1}, "on_each_pair's_order": {"agree": 14, "disagree": 0, "too_close_to_tell": 1}, "mean_difference": -0.0217, "mean_absolute_difference_as_percent_of_the_mean_size": 25.5, "mean_absolute_difference_in_changes_between_members_as_percent_of_their_mean_size": 20.4}, "optB88-vdW against rev-vdW-DF2": {"on_each_member's_sign": {"agree": 3, "disagree": 1, "too_close_to_tell": 2}, "on_each_pair's_order": {"agree": 12, "disagree": 0, "too_close_to_tell": 3}, "mean_difference": 0.108, "mean_absolute_difference_as_percent_of_the_mean_size": 34.7, "mean_absolute_difference_in_changes_between_members_as_percent_of_their_mean_size": 18.8}, "RPBE against rev-vdW-DF2": {"on_each_member's_sign": {"agree": 3, "disagree": 3}, "on_each_pair's_order": {"agree": 9, "disagree": 5, "too_close_to_tell": 1}, "mean_difference": 0.428, "mean_absolute_difference_as_percent_of_the_mean_size": 119.0, "mean_absolute_difference_in_changes_between_members_as_percent_of_their_mean_size": 57.2}}}, {"quantity": "the barrier, as the rise from the reactants to the highest of them, the top and the products, in eV", "methods_and_checks": ["Plane-wave PAW DFT. rev-vdW-DF2 made the structures and vibrations, from starts that learned potentials proposed, and r²SCAN+rVV10, optB88-vdW and RPBE are single points on those structures. optB88-vdW is close kin to rev-vdW-DF2, so their agreement shows little, and RPBE has no dispersion, so it binds large fragments too weakly. A star marks what is adsorbed. Each fragment is alone in its cell on a clean face, where a film that grows is crowded and rough. Energies are electronic, with no zero-point energy unless they say so. Against 15 barriers of small molecules on Ru, Rh, Ir and NiAl, derived from measurements (three are those of functionals that match molecular beams, one of them RPBE), the mean absolute error was 0.41 eV (46% of the mean size) in rev-vdW-DF2, 0.50 (55%) in r²SCAN+rVV10, 0.35 (39%) in optB88-vdW and 0.16 (18%) in RPBE. On average rev-vdW-DF2 put the 7 from the gas 0.56 eV (77%) too low, the 5 splittings on the surface 0.29 eV (31%) too low and the 3 recombinations 0.28 eV (22%) too high. In rev-vdW-DF2, 29 differences between them of over 0.2 eV (0.87 on average) were 58% off, and 86% had the right sign. So rev-vdW-DF2 missed our pass mark (0.2 eV and 25%, with differences under 50% off and 85% right in sign). RPBE met it. Trends between faces are barely tested. No measured case had a halogen, a precursor or a large ligand, or was on Mo or a silicide. In all 26 whole reactions that were checked against tabulated enthalpies (of metal halides, carbonyls and RuO₄), all four methods put the way from the gaseous precursor to the film too far uphill, by a mean 1.6 to 1.9 eV a molecule (47% to 57% of the mean size). Their spread doesn't show this error, and how it's shared among the steps is unknown."], "members": [{"member": "CsCl-type RuSi(110)", "rev-vdW-DF2": 1.44, "r²SCAN+rVV10": 1.54, "optB88-vdW": 1.6, "RPBE": 1.73}, {"member": "Ru(0001)", "note": "Ru(cyclo[CCHCHCHCH])* has a ring that lies on the slab, and holds its Ru by only one carbon, so it's well on the way to splitting.", "rev-vdW-DF2": 0.96, "r²SCAN+rVV10": 0.98, "optB88-vdW": 1.08, "RPBE": 1.27}, {"member": "Ru(10-11)", "note": "Ru(cyclo[CCHCHCHCH])* has a ring that lies on the slab, and holds its Ru by only one carbon, so it's well on the way to splitting.", "rev-vdW-DF2": 0.92, "r²SCAN+rVV10": 0.95, "optB88-vdW": 1.02, "RPBE": 1.24}, {"member": "Ru(10-15)", "note": "Ru(Cp)* has a ring that lies on the slab, and holds its Ru by only one carbon, so it's well on the way to splitting. Ru(cyclo[CCHCHCHCH])* has a ring that lies on the slab, and holds its Ru by only one carbon, so it's well on the way to splitting. ", "rev-vdW-DF2": 1.0, "r²SCAN+rVV10": 1.01, "optB88-vdW": 1.06, "RPBE": 0.95}, {"member": "RuAl(100)", "rev-vdW-DF2": 2.27, "r²SCAN+rVV10": 2.35, "optB88-vdW": 2.35, "RPBE": 2.49}, {"member": "RuAl(110)", "note": "Ru(cyclo[CCHCHCHCH])* has a ring that lies on the slab, and holds its Ru by only one carbon, so it's well on the way to splitting.", "rev-vdW-DF2": 1.02, "r²SCAN+rVV10": 0.97, "optB88-vdW": 1.14, "RPBE": 1.21}], "agreement": {"margin": 0.05, "all methods but RPBE": {"on_each_member's_sign": {"agree": 6, "disagree": 0}, "on_each_pair's_order": {"agree": 9, "disagree": 0, "too_close_to_tell": 6}}, "all methods": {"on_each_member's_sign": {"agree": 6, "disagree": 0}, "on_each_pair's_order": {"agree": 9, "disagree": 2, "too_close_to_tell": 4}}, "r²SCAN+rVV10 against rev-vdW-DF2": {"on_each_member's_sign": {"agree": 6, "disagree": 0}, "on_each_pair's_order": {"agree": 10, "disagree": 0, "too_close_to_tell": 5}, "mean_difference": 0.0317, "mean_absolute_difference_as_percent_of_the_mean_size": 3.8, "mean_absolute_difference_in_changes_between_members_as_percent_of_their_mean_size": 11.8}, "optB88-vdW against rev-vdW-DF2": {"on_each_member's_sign": {"agree": 6, "disagree": 0}, "on_each_pair's_order": {"agree": 11, "disagree": 0, "too_close_to_tell": 4}, "mean_difference": 0.107, "mean_absolute_difference_as_percent_of_the_mean_size": 8.4, "mean_absolute_difference_in_changes_between_members_as_percent_of_their_mean_size": 7.8}, "RPBE against rev-vdW-DF2": {"on_each_member's_sign": {"agree": 6, "disagree": 0}, "on_each_pair's_order": {"agree": 9, "disagree": 2, "too_close_to_tell": 4}, "mean_difference": 0.213, "mean_absolute_difference_as_percent_of_the_mean_size": 18.1, "mean_absolute_difference_in_changes_between_members_as_percent_of_their_mean_size": 27.8}}}]}